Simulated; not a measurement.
{"formula": "Sc3MnAl3Sn2", "space_group": "P-62m", "property": "Mössbauer parameters", "of": {"nucleus": "119Sn"}, "method": {"name": "r²SCAN", "program": "dft", "known_error": "In our tests its isomer shifts missed 27 measured ones by 0.12 mm/s on average, and its splittings were typically a quarter off, and too large for tin(II)."}, "notes": ["The parameters are for atoms at rest. Velocities are for the γ ray of 23.87 keV. The splitting has the sign of eQVzz, for the excited level's tabulated quadrupole moment Q of −132 mb (Stone, IAEA, INDC(NDS)-0833, 2021).", "The hyperfine field rests on the calculated magnetic order, leaves out its orbital and dipolar parts, and isn't given as a value. At Sb in Pd₂MnSb it was 15% too large (Phys. Rev. C 13, OSTI 7362589).", "The isomer shift is against CaSnO₃ or SnO₂, from the density at the nucleus by a straight line that is fitted to the measured shifts of 27 sites. How well it ranks similar crystals hasn't been tested.", "Spin–orbit coupling is left out, which can move the gradients at and beside Sn. In our tests it moved some heavy elements' by next to nothing, and Bi's in Bi₂Se₃ by over half.", "The gradients are those of the magnetic state, whose order, uneven filling of the orbitals or slight distortion can give a site a gradient or an asymmetry that the structure's symmetry forbids.", "The remaining notes are on the crystal's structure and ground state.", "r²SCAN can give a metal moments that are too large, or that the real one lacks, and can choose the wrong order."], "values": {"sites": {"Sn": {"isomer_shift_mm_per_s": 1.74, "quadrupole_splitting_mm_per_s": 0.77, "Vzz_1e21_V_per_m2": -9.25, "asymmetry": 0, "Vzz_axis": "along c", "contact_hyperfine_field_T": null}}}, "structure": {"cell": {"a": 7.024, "c": 4.132}, "sites": [["Sc", "3f", 0.3987, 0, 0], ["Mn", "1a", 0, 0, 0], ["Al", "3g", 0.7725, 0, 0.5], ["Sn", "2d", "1/3", "2/3", 0.5]], "relaxed_in": "r²SCAN", "starting_structure": "a calculated one from the Alexandria database"}, "ground_state": {"method": "r²SCAN", "program": "dft", "energy_above_hull_meV_per_atom": 59, "magnetic_order": "antiferromagnetic"}, "notes_on_the_results": {"notes": ["At Sn the calculation gives a contact hyperfine field of zero.", "By Löwdin's projections, Sn's valence shell holds 1.29 s and 3.26 p electrons, of which the p orbital along the axis of Vzz holds 1.21 electrons, and the two across it 1.03 each on average. These counts move charge from anions to cations, so they compare only between sites with like neighbours, and to about 0.03 electron. In our tests an imbalance of under 0.2 electron followed the gradient poorly. In a few test crystals an s electron was worth about +3.6 mm/s of shift, and a p electron −0.4."]}, "run_times": {"this_property": ["r²SCAN single point with electric field gradients, 2 runs (18 atoms, spin-polarised): 20 s (294 k-points) and 37 s (648 k-points) on 16 vCPUs (AMD EPYC).", "r²SCAN single point (18 atoms, 294 k-points, spin-polarised): 31 s on 16 vCPUs (AMD EPYC).", "Together these used 23 vCPU-minutes."]}}